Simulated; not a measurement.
{"formula": "MgTi4AlN2", "space_group": "P-6m2", "property": "electric field gradients and quadrupole couplings", "method": {"name": "r²SCAN", "program": "dft", "known_error": "In our tests on 74 crystals, 83 quadrupole couplings of various elements lay typically 10% from the measured ones, and within 25% four times in five, though small ones can be far off."}, "notes": ["The gradients are for atoms at rest. Vzz is the tensor's principal value of largest size. A coupling is the size of eQVzz/h, for the isotope's tabulated quadrupole moment Q (Stone, IAEA, INDC(NDS)-0833, 2021). A site's number counts its element's sites in the structure's order."], "caution": "Some of these results are doubtful; see the notes after them.", "values": {"sites": {"Mg": {"Vzz_1e21_V_per_m2": -1.83, "asymmetry": 0.0, "isotope": "25Mg", "quadrupole_coupling_size_MHz": 8.83, "highest_NQR_line_MHz": 2.65}, "Ti1": {"Vzz_1e21_V_per_m2": 1.21, "asymmetry": 0.0, "isotope": "49Ti", "quadrupole_coupling_size_MHz": 7.24, "highest_NQR_line_MHz": 1.55}, "Ti2": {"Vzz_1e21_V_per_m2": 2.48, "asymmetry": 0.0, "isotope": "49Ti", "quadrupole_coupling_size_MHz": 14.8, "highest_NQR_line_MHz": 3.18}, "Al": {"Vzz_1e21_V_per_m2": -4.25, "asymmetry": 0.0, "Vzz_axis": "along c", "isotope": "27Al", "quadrupole_coupling_size_MHz": 15.1, "highest_NQR_line_MHz": 4.52}, "N": {"Vzz_1e21_V_per_m2": 0.08, "asymmetry": 0.0, "isotope": "14N", "quadrupole_coupling_size_MHz": 0.04, "highest_NQR_line_MHz": 0.03}}}, "structure": {"cell": {"a": 3.008, "c": 14.084}, "sites": [["Mg", "1a", 0, 0, 0], ["Ti", "2g", 0, 0, 0.3418], ["Ti", "2h", "1/3", "2/3", 0.1797], ["Al", "1d", "1/3", "2/3", 0.5], ["N", "2i", "2/3", "1/3", 0.259]], "relaxed_in": "r²SCAN", "starting_structure": "a calculated one from the Open Quantum Materials Database"}, "ground_state": {"method": "r²SCAN", "program": "dft", "energy_above_hull_meV_per_atom": 41, "magnetic_order": "none"}, "notes_on_the_results": {"notes": ["By Löwdin's projections, Al's p orbital along the axis of Vzz holds 1.06 electrons, and the two across it 0.69 each on average. These counts move charge from anions to cations, so they compare only between sites with like neighbours, and to about 0.03 electron. In our tests such counts followed large changes of a gradient, but not always those of about 10%.", "At Mg, Ti1, Ti2 and N, a coarser mesh of k-points may change the gradient by up to a quarter, or by 0.04 × 10²¹ V/m² where it is small."]}, "run_times": {"this_property": ["r²SCAN single point with electric field gradients (8 atoms, 4,374 k-points): 11 s on 16 vCPUs (AMD EPYC).", "r²SCAN single point with electric field gradients (8 atoms, 2,205 k-points): 26 s on 4 vCPUs (AMD EPYC).", "r²SCAN single point (8 atoms, 1,024 k-points): 23 s on 4 vCPUs (AMD EPYC).", "Together these used 6.2 vCPU-minutes."]}}